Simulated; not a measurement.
{"film": "amorphous In–Zn oxide (In:Zn = 5:1)", "defect": "one H in an oxygen vacancy", "method": "Plane-wave PAW DFT in VASP 6.6.1, with the potentials In_d, Ga_d_GW, Zn, O and H, at 450 eV, in a periodic amorphous cell of about 72 metal atoms, made self-consistent at the one k-point (¼, ¼, ¼). Each run begins with a rough one in PBEsol, which in a charged cell gives a BRMIX warning, as it starts from neutral atoms. Every run is a single point at a structure that r²SCAN relaxed in our DFT code, in a cell that a learned potential had quenched. A defect's structure is a minimum from a search about one site. It needn't be the lowest there, nor its charge the stable one. The cell has one defect for about 100 O, and a uniform background cancels any charge. Its O are matched to the perfect film's by the least movement, which also names any vacant site, and a distance from the defect is from the nearest of that site and its H. r²SCAN and LAK are meta-GGAs, and HSE06 is a screened hybrid. A shift is a core electron's binding energy, as XPS sees it, less its element's mean in the perfect cell. An initial-state shift has no hole, and is that of the depth of r²SCAN's 1s level, for the metals too. A shift with the hole comes from the cost in total energy of taking an electron from one atom's O 1s, In 3d, Ga 2p or Zn 2p shell and out of the cell, while the valence electrons relax, without spin, and the atoms and the other core electrons are held. That cost less the 1s level's depth is set against its mean over eight O, or two atoms of that metal, drawn at random from the perfect cell, and the difference is added to the initial-state shift. A defect's cell is aligned with the perfect one on the levels of the half of the atoms that lie furthest from the defect. The atoms described are any hydroxyl's O, the nearest metal to any H on metal and, where electrons are trapped, the nearby metal or pair of metals whose spheres gain most s electrons in r²SCAN. Beside an H, those must also match the metals that hold the electrons in our DFT code. If that leaves no O or no metal, the most changed one is added, which is that within 4 Å whose 1s level the defect moves most, up or down. In, Ga and Zn count as bonded to O within 2.65, 2.35 and 2.5 Å, and to H within 2.45, 2.2 and 2.25, and H to O within 1.3.", "film's_making": "The film is modelled by 7 cubic, periodic and stoichiometric cells of 174 atoms, with no surface and no hydrogen of their own. A learned potential cooled each from a melt, at 30 K/ps from 1,900 to 700 K, at no pressure. Most compositions were cooled more slowly, but those like this one then tend to crystallise. 1 more of this film's cells was dropped for beginning to crystallise. r²SCAN relaxed the cells to zero pressure, though a cube keeps a shear stress of about 1 GPa, and aged them: it put a vacancy (neutral, and +2) or a proton at each O, or a hydride beside each metal atom, relaxed, undid that and relaxed again, and kept any form that was over 0.04 eV lower with no O–O or metal–metal bond. A wider search can still find lower ones. A sputtered or ALD film isn't made so, and its structure may differ.", "known_errors": "An initial-state shift can have the wrong sign beside a defect: in our first 450 or so defects, r²SCAN's hole added 0.4 to 1.0 eV at a hydroxyl, and took 0.3 to 1.0 eV from a metal with trapped electrons, 0.2 ± 0.1 from a hydride's metal and 0.1 ± 0.2 from an O beside a vacancy. Beside a charged defect that was alone, with no free carriers, the shifts would be roughly 0.2 eV higher for each positive charge and lower for each negative one, which can be 100% of them, and that isn't added. The few drawn atoms leave the zero of the shifts with a hole unsure by about 0.04 eV, or 8% of a shift of 0.5 eV. In five defects' cells, a cutoff of 600 eV or four k-points moved r²SCAN's shifts by at most 0.01 eV, or 2% of their mean size. Between gases, such shifts were within about 5% of those of PySCF with all electrons, though each metal had only two or three gases. No larger cell was tried, and no second code has repeated a film.", "lab_check": "Against hydroxyls' measured O 1s shifts in eight crystalline hydroxides and oxyhydroxides, r²SCAN's were 14% (0.16 eV) off on average, mostly too small, which passes our bar of 25%. LAK's and HSE06's were 12% off. In amorphous InGaZnO₄, ZnGa₂O₄ and ZnAl₂O₄, seven separations of O 1s from a metal's line, less the same in that metal's own oxide, were 92% (0.23 eV) off in r²SCAN, which misses that bar, though the sources themselves scatter by 0.1 to 0.3 eV. The shifts of metal–metal bonds in GaSe and InSe had the right sign and were 33% too small, but are too few for a test. No shift at a vacancy or a hydride was checked.", "series": "XPS shifts: single H atoms in oxygen vacancies in amorphous In–Zn oxide (In:Zn = 5:1)", "cell": {"name": "cell 4, site 123", "atoms_with_no_defect": "In60 Zn12 O102", "side_Å": 13.25, "film's_density_g/cm³": 6.63}, "charge": "+1", "hydrogen_is": "H on metal", "metals_about_the_vacant_site_in_the_perfect_film": "In4", "atoms_within_4_Å_of_the_defect_or_described_below,_by_their_numbers_in_this_cell,_xyz_in_Å": "the vacant site: 0.00 0.26 0.12; H 173: 0.00 0.00 0.00; In 47: -0.92 -0.28 -1.77; In 34: 1.51 -0.29 1.47; In 53: -0.52 2.29 0.83; In 58: -1.83 -0.86 1.29; O 77: -1.72 1.69 -0.85; O 138: 1.28 1.70 1.80; O 156: -1.37 0.95 2.33; O 88: 0.30 -1.88 1.90; O 85: 2.66 -0.80 -0.17; O 134: -2.46 -1.17 -0.64; O 86: 0.16 -2.02 -2.24; O 164: 0.14 1.08 -3.07; O 153: 0.53 3.51 -0.77; In 45: 2.21 -2.22 -1.66; In 30: -0.84 2.89 -2.44; O 106: 2.89 -0.36 -2.71", "about_this_form": ["The film doesn't go back once this defect is undone, so its changes include a lasting rearrangement."], "atoms": [{"line": "O 1s of atom 77", "is": "the most changed O within 4 Å", "neighbours_(and_how_many_O_each_metal_has)": "In at 2.15 Å (6 O), In at 2.16 Å (5 O), In at 2.18 Å (6 O), In at 2.31 Å (5 O)", "from_the_defect_Å": 2.44, "in_the_perfect_film": "In at 2.10 Å (6 O), In at 2.15 Å (5 O), In at 2.15 Å (6 O), In at 2.34 Å (6 O)", "moved_from_there_Å": 0.19, "initial-state_shift_in_r²SCAN_eV": 0.45, "of_which_the_change_from_the_perfect_film_eV": 0.24, "shift_with_the_hole_eV": {"r²SCAN": 0.4, "LAK": 0.41, "HSE06": 0.41}}, {"line": "In 3d of atom 47", "is": "the nearest metal to an H on metal", "neighbours": "O at 2.10, 2.11, 2.16, 2.25 and 2.31 Å; H at 2.02 Å; nearest metal In at 3.23 Å", "from_the_defect_Å": 2.02, "in_the_perfect_film": "O at 2.12, 2.12, 2.16, 2.17, 2.27 and 2.34 Å; nearest metal In at 3.19 Å", "moved_from_there_Å": 0.04, "initial-state_shift_in_r²SCAN_eV": 0.13, "of_which_the_change_from_the_perfect_film_eV": 0.25, "shift_with_the_hole_eV": {"r²SCAN": -0.01, "LAK": -0.01, "HSE06": 0.0}}], "other_atoms_within_4_Å": {"columns": "the atom (and its neighbours), its distance from the defect in Å, its initial-state shift in r²SCAN, and the change in that from the perfect film, in eV", "rows": ["In 34 (4 O and 1 H, was 5 O) 2.10 0.14 0.37", "In 53 (5 O) 2.20 0.27 -0.26", "In 58 (5 O and 1 H, was 5 O) 2.40 0.22 0.19", "O 138 (In3) 2.55 0.11 -0.01", "O 156 (In4) 2.68 0.06 0.07", "O 88 (In4) 2.69 0.08 0.17", "O 85 (In3Zn) 2.79 0.15 -0.11", "O 134 (In3) 2.80 -0.06 0.17", "O 86 (In4) 3.02 0.01 -0.01", "O 164 (In3Zn) 3.26 -0.02 0.07", "O 153 (In4) 3.40 0.11 -0.17", "In 45 (6 O) 3.54 -0.22 -0.12", "In 30 (6 O) 3.77 -0.47 0.03", "O 106 (In3Zn) 3.97 0.21 0.09"]}, "initial-state_shifts_in_r²SCAN_of_the_cell's_101_O": {"mean_change_from_the_perfect_film_of_the_10_within_4_Å_eV": 0.05, "greatest_eV": {"here": 0.77, "at_the_same_sites_in_the_perfect_film": 0.88}, "number_over_+0.8_eV": {"here": 0, "at_the_same_sites_in_the_perfect_film": 1}}, "rough_addition_to_the_shifts_beside_the_defect_if_it_were_alone,_with_no_background_or_free_carriers,_as_a_point_charge_in_the_film's_calculated_static_permittivity_eV": 0.16, "mean_seconds_for_one_hole_on_16_vCPUs,_with_the_last_two_starting_from_r²SCAN's_orbitals": {"the start in PBEsol": 354, "r²SCAN": 526, "LAK": 660, "HSE06": 2778}, "run_times": ["r²SCAN ground state, with core levels and field gradients, in VASP, 2 runs (174 atoms): 451 to 573 s each on 16 vCPUs (Intel Xeon).", "single points with a core hole in r²SCAN, then LAK, then HSE06, in VASP, 2 runs (174 atoms): 4,206 to 4,435 s each on 16 vCPUs (AMD EPYC).", "LAK ground state, with core levels and field gradients, in VASP (174 atoms): 653 s on 16 vCPUs (AMD EPYC).", "HSE06 ground state, with core levels and field gradients, in VASP (174 atoms): 3,867 s on 16 vCPUs (AMD EPYC)."]}